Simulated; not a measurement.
{"material": "amorphous SiO₂/largely crystalline HfO₂ with an oxide layer of 50% Ba and 50% Dy", "family": "dipole layers between amorphous silica and largely crystalline hafnia", "design": {"dopant": "Dy", "codopant": "Ba", "share": 50}, "added_cations_1e14_per_cm2": {"Ba": 3.63, "Dy": 3.63}, "method": "Learned potentials made this structure. NEP89 quenched the two films, and PET-MAD relaxed them, and then, with every mass set to 25 u, melted the middle of the stack at 5000 K, held it at 3200 K for 4.5 ps, cooled it to 1400 K in 9 ps and then to 100 K, and relaxed it. r²SCAN in our DFT code at 500 eV (PAW, Γ point, dipole correction) then relaxed it for up to 12 steps, towards 0.12 eV/Å. Atoms tagged 0 stayed where the potentials put them, and those tagged 2 moved as one body. The undoped stacks' and crystalline oxides' values were calculated beforehand in our DFT code, with the same PAW files. A threshold shift is the vacuum step of a blank, which is the same stack with a layer of HfO₂, less this stack's. The learned potential is poor for open 4f shells, so it melted Y in place of Dy, and only the DFT relaxation tells the two apart. There Dy is trivalent, with its 4f electrons held in the core, so their levels are left out of the gap.", "check_against_measurements": "This method missed its check: for six elements, differences between mean shifts were 0.32 V off, where 0.25 was allowed and predicting no change gives 0.44. That supports a large change's direction, and not its size. The other quantities are unchecked. No measured shift was compared for Ba. Measured with Dy alone, in other stacks: about −0.25 V from a 1 nm cap, of which an unknown share reached the interface (Van Elshocht et al., Journal of Vacuum Science and Technology B 27, 209, 2009).", "limits": "There is no silicon channel, gate metal or fixed charge, and the layer was put at the interface by hand. The potentials have no explicit long-range electrostatics. PET-MAD's energies favour large dipoles more than r²SCAN's do, so it probably exaggerates differences between layers. The slab's free faces can set its gap. The melt's height is fixed by an assumed volume for each oxide, which the added thickness mostly repeats.", "note": "This is one small glass. Its step scatters from glass to glass by 0.6 to 1.2 V, depending on the layer, so only the mean of many is a prediction. A state's shares are as our DFT code divides it among the atoms, and another division would give other shares.", "caution": "Some of these results are doubtful; see the notes after them.", "zero_of_the_shifts": "The blank only adds HfO₂ to HfO₂, which should shift nothing, yet its vacuum step lies 0.26 ± 0.05 V from that of the stack with no layer, for an unknown cause. So the zero of these shifts is unsure by about that much, and those from the blank were mostly more negative than the measured ones.", "threshold_shift_of_all_cells_V": {"mean": -0.98, "standard_error": 0.08, "cells": 128, "mean_from_the_stack_with_no_layer": -0.715}, "r2SCAN": {"vacuum_step_hafnia_less_silica_eV": -0.97, "slab_gap_eV": 4.129, "highest_filled_state_shares": {"O": 0.95, "Si": 0.03, "Hf": 0.01, "Dy": 0.01, "Ba": 0.0}, "lowest_empty_state_shares": {"O": 0.41, "Si": 0.0, "Hf": 0.53, "Dy": 0.05, "Ba": 0.01}, "threshold_shift_V": 0.196, "largest_force_left_eV_per_angstrom": 0.042, "dopants": {"Ba": {"effective_coordination_number": 5.92, "oxygen_bond_angstrom": 2.744, "share_of_its_oxygens_on_Si": 0.36, "share_of_its_oxygens_on_Hf": 0.68}, "Dy": {"effective_coordination_number": 5.06, "oxygen_bond_angstrom": 2.246, "share_of_its_oxygens_on_Si": 0.22, "share_of_its_oxygens_on_Hf": 0.72}}, "Si_O_Si_bridges": 44, "oxygens_on_one_Si": 8, "O_O_bonds": 0}, "structure_from_the_learned_potentials": {"cell_angstrom": [10.5, 10.5, 30.0], "elements": "O O O O O O Si O O O O Si O Si O O O O O O Si Si O O O Si O O Si Si O O Si O O O Si Si O O O Si O Si O Si O O O O O Si Si Si O O Si Si O Si O Si O Si O O O Si O O O Si O O O Hf O O O Hf Hf Hf O O O Hf Hf O O O O O O O O O O O Hf O O Hf O Hf O Hf O O Hf Hf O O Hf O O Hf Hf Hf O O O O O Hf Hf Hf O O O O O O Hf O O O Hf Hf O O Hf Hf O O Dy O O O Dy O O O Dy Ba O Dy Ba Ba Ba O O O", "tags": "100011010110110101000100011010111101001101001011100110001101101100100010121122221211212212122221111112212112212121122112222121111212211211122212111111111111111111", "positions_angstrom": [[1.231, 7.067, 13.39], [0.661, 9.747, 8.452], [6.392, 0.08, 6.187], [7.056, 6.276, 8.077], [9.005, 1.588, 12.244], [6.671, 4.491, 10.111], [3.548, 4.322, 8.699], [1.306, 1.348, 12.782], [1.014, 5.761, 5.829], [1.752, 9.641, 11.184], [7.413, 0.912, 16.882], [2.032, 4.522, 6.128], [4.835, 9.961, 11.868], [7.606, 9.006, 9.899], [0.21, 8.219, 6.334], [8.628, 2.231, 9.761], [8.786, 9.761, 7.177], [3.768, 5.431, 9.821], [6.623, 9.384, 8.601], [3.448, 2.837, 9.346], [7.683, 5.137, 9.008], [7.543, 1.778, 13.134], [4.848, 4.446, 7.729], [6.923, 8.059, 6.252], [3.56, 4.6, 5.476], [9.881, 6.842, 9.636], [5.133, 4.904, 12.141], [0.083, 6.417, 8.24], [1.479, 10.367, 9.762], [8.781, 2.547, 8.201], [6.739, 8.234, 11.018], [4.346, 7.329, 11.539], [1.569, 10.275, 12.722], [7.258, 4.408, 17.085], [0.452, 0.403, 6.074], [2.534, 5.404, 12.026], [10.4, 6.648, 6.63], [6.131, 1.59, 6.754], [0.569, 6.908, 10.755], [9.19, 7.176, 13.481], [1.228, 3.154, 5.679], [1.089, 6.112, 12.064], [7.602, 1.926, 7.314], [0.953, 1.858, 6.64], [8.948, 8.153, 9.483], [5.069, 4.354, 6.123], [8.817, 5.706, 10.041], [6.87, 0.387, 13.468], [6.667, 2.772, 12.166], [2.431, 1.623, 7.249], [10.278, 2.245, 7.694], [9.137, 5.519, 13.373], [9.264, 1.081, 10.695], [3.51, 1.493, 8.442], [5.62, 2.829, 5.802], [5.017, 1.381, 7.908], [5.429, 8.485, 12.005], [6.612, 4.314, 11.724], [8.871, 6.285, 6.144], [3.982, 5.793, 11.369], [0.312, 0.961, 10.232], [7.275, 6.494, 6.485], [7.7, 5.122, 12.679], [0.047, 8.073, 13.94], [2.263, 4.556, 7.74], [8.531, 4.134, 8.069], [8.299, 10.315, 10.535], [10.399, 9.663, 7.006], [6.222, 5.468, 5.73], [3.064, 0.186, 9.251], [0.14, 9.499, 13.204], [7.186, 9.444, 7.066], [5.53, 6.46, 18.796], [4.009, 10.226, 24.512], [5.886, 9.331, 19.022], [9.455, 7.983, 20.309], [9.245, 2.579, 22.51], [7.505, 7.786, 24.466], [7.511, 10.228, 24.514], [5.756, 3.827, 24.094], [4.108, 0.035, 19.44], [7.508, 1.168, 22.989], [7.549, 1.252, 20.798], [3.988, 1.534, 20.916], [4.006, 2.533, 24.461], [7.531, 0.365, 18.8], [4.011, 6.413, 22.988], [9.258, 0.049, 22.7], [2.12, 6.464, 18.723], [4.005, 4.976, 24.52], [0.683, 9.01, 19.971], [2.251, 2.573, 22.509], [0.511, 4.973, 24.524], [9.253, 7.827, 22.509], [5.76, 0.05, 22.697], [4.451, 3.683, 17.044], [7.61, 3.834, 20.046], [6.969, 7.224, 16.731], [2.114, 2.477, 20.314], [7.469, 7.084, 20.721], [0.302, 3.857, 20.581], [5.76, 9.078, 24.086], [5.754, 2.576, 22.506], [3.858, 5.025, 18.338], [7.506, 4.978, 24.524], [9.235, 2.615, 20.419], [3.857, 6.301, 16.573], [0.501, 2.531, 24.465], [9.255, 3.828, 24.099], [5.567, 7.781, 20.428], [5.76, 5.297, 22.704], [3.965, 9.198, 20.883], [7.508, 6.416, 22.994], [3.96, 6.642, 20.881], [0.041, 8.219, 15.526], [2.262, 9.075, 24.087], [0.512, 6.41, 22.992], [5.897, 2.814, 20.42], [2.186, 3.941, 18.898], [2.267, 7.822, 22.502], [7.5, 2.535, 24.467], [4.015, 7.784, 24.46], [9.259, 5.301, 22.712], [2.326, 7.917, 20.243], [4.008, 1.164, 22.986], [0.544, 5.25, 19.214], [0.55, 6.63, 20.878], [8.694, 9.312, 18.994], [0.489, 1.385, 20.864], [0.516, 7.781, 24.458], [5.629, 1.443, 18.875], [2.26, 5.295, 22.702], [9.259, 9.08, 24.092], [9.547, 4.769, 14.726], [9.355, 6.575, 18.861], [0.509, 10.222, 24.517], [7.464, 5.988, 18.176], [4.715, 10.456, 13.86], [4.583, 4.098, 19.971], [2.256, 0.047, 22.698], [0.507, 1.163, 22.991], [2.257, 3.827, 24.094], [5.72, 8.338, 13.611], [5.761, 7.826, 22.502], [10.437, 2.582, 13.799], [10.223, 4.463, 17.613], [0.102, 1.904, 15.751], [5.022, 9.984, 15.911], [8.933, 2.936, 16.658], [3.195, 8.937, 18.463], [8.149, 2.54, 14.412], [10.423, 5.002, 12.411], [4.858, 8.127, 17.117], [0.678, 10.359, 17.584], [4.777, 1.834, 14.491], [5.342, 1.715, 16.51], [7.77, 9.172, 15.157], [1.25, 5.959, 16.028], [5.619, 5.052, 15.092], [2.766, 9.89, 13.728], [2.519, 1.136, 18.852], [9.166, 1.691, 18.649]]}, "structure_after_r2SCAN": {"cell_angstrom": [10.5, 10.5, 30.0], "elements": "O O O O O O Si O O O O Si O Si O O O O O O Si Si O O O Si O O Si Si O O Si O O O Si Si O O O Si O Si O Si O O O O O Si Si Si O O Si Si O Si O Si O Si O O O Si O O O Si O O O Hf O O O Hf Hf Hf O O O Hf Hf O O O O O O O O O O O Hf O O Hf O Hf O Hf O O Hf Hf O O Hf O O Hf Hf Hf O O O O O Hf Hf Hf O O O O O O Hf O O O Hf Hf O O Hf Hf O O Dy O O O Dy O O O Dy Ba O Dy Ba Ba Ba O O O", "tags": "100011010110110101000100011010111101001101001011100110001101101100100010121122221211212212122221111112212112212121122112222121111212211211122212111111111111111111", "positions_angstrom": [[1.149, 7.009, 13.35], [0.661, 9.747, 8.452], [6.392, 0.08, 6.187], [7.056, 6.276, 8.077], [8.937, 1.535, 12.231], [6.642, 4.456, 10.054], [3.548, 4.322, 8.699], [1.239, 1.254, 12.769], [1.014, 5.761, 5.829], [1.718, 9.58, 11.146], [7.216, 0.856, 16.737], [2.032, 4.522, 6.128], [4.761, 9.906, 11.796], [7.587, 8.983, 9.895], [0.21, 8.219, 6.334], [8.628, 2.214, 9.756], [8.786, 9.761, 7.177], [3.732, 5.457, 9.79], [6.623, 9.384, 8.601], [3.448, 2.837, 9.346], [7.683, 5.137, 9.008], [7.442, 1.727, 13.074], [4.848, 4.446, 7.729], [6.923, 8.059, 6.252], [3.56, 4.6, 5.476], [9.866, 6.839, 9.625], [5.073, 4.833, 12.078], [0.083, 6.417, 8.24], [1.477, 10.356, 9.754], [8.781, 2.547, 8.201], [6.708, 8.204, 10.997], [4.308, 7.285, 11.527], [1.483, 10.182, 12.684], [7.039, 4.312, 16.938], [0.452, 0.403, 6.074], [2.492, 5.366, 11.997], [10.4, 6.648, 6.63], [6.131, 1.59, 6.754], [0.562, 6.916, 10.727], [9.103, 7.083, 13.36], [1.228, 3.154, 5.679], [1.044, 6.069, 12.013], [7.602, 1.926, 7.314], [0.953, 1.858, 6.64], [8.927, 8.141, 9.459], [5.069, 4.354, 6.123], [8.804, 5.706, 10.045], [6.765, 0.342, 13.42], [6.584, 2.686, 12.06], [2.431, 1.623, 7.249], [10.278, 2.245, 7.694], [9.085, 5.428, 13.252], [9.246, 1.051, 10.684], [3.51, 1.493, 8.442], [5.62, 2.829, 5.802], [5.017, 1.381, 7.908], [5.385, 8.447, 11.966], [6.544, 4.234, 11.654], [8.871, 6.285, 6.144], [3.936, 5.761, 11.346], [0.3, 0.941, 10.236], [7.275, 6.494, 6.485], [7.639, 5.026, 12.597], [-0.073, 8.001, 13.845], [2.263, 4.556, 7.74], [8.531, 4.134, 8.069], [8.28, 10.289, 10.524], [10.399, 9.663, 7.006], [6.222, 5.468, 5.73], [3.064, 0.186, 9.251], [0.03, 9.413, 13.09], [7.186, 9.444, 7.066], [5.291, 6.41, 18.603], [3.757, 10.134, 24.326], [5.656, 9.252, 18.856], [9.211, 7.872, 20.124], [8.994, 2.488, 22.325], [7.254, 7.694, 24.281], [7.259, 10.137, 24.329], [5.505, 3.735, 23.909], [3.872, -0.043, 19.253], [7.256, 1.077, 22.804], [7.308, 1.152, 20.615], [3.751, 1.462, 20.723], [3.755, 2.441, 24.276], [7.302, 0.27, 18.643], [3.76, 6.322, 22.803], [9.007, -0.042, 22.515], [1.879, 6.384, 18.518], [3.754, 4.885, 24.334], [0.434, 8.904, 19.794], [2.0, 2.481, 22.324], [0.26, 4.881, 24.339], [9.002, 7.735, 22.323], [5.509, -0.042, 22.512], [4.2, 3.654, 16.856], [7.392, 3.736, 19.855], [6.76, 7.116, 16.573], [1.857, 2.36, 20.145], [7.224, 6.984, 20.516], [0.062, 3.748, 20.413], [5.509, 8.986, 23.901], [5.502, 2.485, 22.321], [3.643, 4.981, 18.176], [7.255, 4.886, 24.338], [9.003, 2.515, 20.246], [3.664, 6.265, 16.384], [0.25, 2.439, 24.279], [9.004, 3.736, 23.913], [5.319, 7.696, 20.246], [5.508, 5.206, 22.519], [3.714, 9.124, 20.7], [7.256, 6.325, 22.809], [3.708, 6.553, 20.679], [-0.127, 8.152, 15.427], [2.01, 8.983, 23.902], [0.26, 6.319, 22.806], [5.669, 2.722, 20.241], [2.01, 3.878, 18.807], [2.016, 7.73, 22.317], [7.249, 2.443, 24.282], [3.764, 7.692, 24.274], [9.008, 5.209, 22.526], [2.083, 7.835, 20.053], [3.756, 1.072, 22.801], [0.33, 5.147, 19.058], [0.308, 6.535, 20.693], [8.44, 9.197, 18.809], [0.239, 1.271, 20.686], [0.265, 7.69, 24.273], [5.401, 1.361, 18.69], [2.008, 5.203, 22.516], [9.007, 8.988, 23.906], [9.514, 4.67, 14.594], [9.13, 6.464, 18.676], [0.258, 10.13, 24.332], [7.234, 5.887, 18.04], [4.588, 10.418, 13.776], [4.465, 4.072, 19.758], [2.005, -0.045, 22.513], [0.256, 1.071, 22.806], [2.006, 3.735, 23.909], [5.652, 8.296, 13.57], [5.509, 7.734, 22.317], [10.345, 2.488, 13.774], [10.038, 4.325, 17.47], [-0.122, 1.708, 15.667], [4.849, 9.983, 15.815], [8.724, 2.807, 16.558], [2.973, 8.843, 18.286], [8.002, 2.519, 14.348], [10.374, 4.953, 12.282], [4.661, 8.082, 16.949], [0.456, 10.23, 17.422], [4.593, 1.799, 14.333], [5.171, 1.722, 16.362], [7.661, 9.122, 15.109], [1.097, 5.876, 15.909], [5.472, 5.082, 14.956], [2.659, 9.752, 13.69], [2.278, 1.051, 18.674], [8.955, 1.567, 18.494]]}, "notes_on_the_results": {"known_limit": "Where our DFT code holds a lanthanide's 4f shell in the core, it uses pslibrary's PAW files with an added f projector. That projector was set by agreement with VASP, so a repeat in VASP isn't wholly independent. "}, "run_times": ["melt and quench of 2 cells with the learned potential PET-MAD, 64 runs (162 atoms): 2,044 to 5,319 s each on 4 vCPUs (AMD EPYC, Intel Xeon).", "r²SCAN relaxation in our DFT code, 128 runs (162 atoms): 120 to 1,355 s each on 16 vCPUs (AMD EPYC, Intel Xeon).", "HSE06 single point in our DFT code, 4 runs (162 atoms): 487 to 841 s each on 16 vCPUs (AMD EPYC)."]}